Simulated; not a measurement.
{"formula": "Ag5VS4Br2", "space_group": "Amm2", "property": "refractive index and optical absorption", "method": {"name": "r²SCAN by independent particles, moved to HSE06's gap, without excitons, local fields, phonons or spin–orbit coupling", "program": "dft", "known_error": "In our tests on 54 crystals with direct gaps over 1.2 eV, it missed the refractive index measured below the gap by 3% on average, while Abbe numbers were about a quarter too high, and absorption near the edge was often only half the measured."}, "notes": ["The onsets share the error of HSE06's gap. In our tests on nine compounds of Cu with an early transition metal, HSE06 was usually too wide, by 0.3 eV on average, and in two such oxides of Ag it was within 0.25.", "Coordinates of k are in the reciprocal axes of the conventional cell.", "The remaining notes are on the crystal's structure and ground state.", "r²SCAN puts Cu's and Ag's filled d levels too high, so such a compound's gap is typically 0.6 to 1.1 eV too narrow, and can close."], "structure": {"cell": {"a": 7.491, "b": 11.426, "c": 6.351}, "sites": [["Ag", "2a", 0, 0, 0], ["Ag", "8f", 0.2985, 0.1797, 0.4665], ["V", "2b", 0.5, 0, 0.0386], ["S", "4c", 0.2649, 0, 0.2402], ["S", "4e", 0.5, 0.1532, 0.8345], ["Br", "4d", 0, 0.1758, 0.7115]], "relaxed_in": "r²SCAN", "starting_structure": "a calculated one, made by putting other elements into a structure from the Materials Project or the Crystallography Open Database and relaxing it with the learned potential PET-OMat"}, "values": {"refractive_index_at_long_wavelengths": 2.91, "electronic_permittivity": 8.44, "refractive_index_at_589_nm": 3.42, "refractive_index_at_589_nm_by_polarisation": {"along a": 3.9, "along b": 3.08, "along c": 3.32}, "birefringence_at_long_wavelengths": 0.249, "birefringence_at_589_nm": 0.819, "abbe_number": null, "onset_of_direct_absorption_at_1_per_μm_eV": 1.19, "onset_above_band_gap_eV": 0.01, "onset_of_direct_absorption_at_10_per_μm_eV": 1.94, "direct_absorption_at_589_nm_per_μm": 24, "efficiency_of_an_ideal_solar_cell_0.5_μm_thick_by_direct_absorption_percent": 32.9}, "ground_state": {"method": "r²SCAN", "program": "dft", "energy_above_hull_meV_per_atom": 17, "magnetic_order": "none"}, "notes_on_the_results": {"notes": ["Every transition is moved up by 0.57 eV, which makes the least direct gap 1.18 eV, as in HSE06. That is also its band gap.", "The transition across r²SCAN's least direct gap, at the zone-boundary point k = (0, 1, 0), is weak: its Kane energy 2|p|²/m is 0.90 eV, as a mean over polarisations (0.00 along a, 2.7 along b and 0.00 along c). The first transition at that point whose mean Kane energy is 1 eV or more lies 2.30 eV higher.", "Some polarisation reaches 1 per μm at 1.18 eV, and at 1.73 eV all of them do, a spread of 0.55 eV. By axis, it is first reached at 1.56 eV along a, 1.18 eV along b and 1.73 eV along c.", "Up to 8 eV, the mean ε₂, smoothed by 0.1 eV, has peaks of 8.2 at 2.2 eV, 8.7 at 3.4 eV and 5.3 at 6.5 eV.", "Light of 589 nm lies above the direct gap, so the index there is the real part of a complex one, which we haven't tested and which can change fast with the wavelength. The mean index doesn't rise from 656 nm to 486, where it is 3.36 and 2.79, so it has no Abbe number.", "Sunlight (AM1.5G) offers 40.8 mA/cm² above the band gap of 1.18 eV, of which a film 500 nm thick on a mirror, with no reflection at its front, absorbs 40.2. With only the radiative loss of a perfect absorber with that gap, a film's efficiency would be 32.9%."]}, "run_times": {"this_property": ["HSE06 single point with band energies (12 atoms, 90 k-points, bands at 4 k-points): 37 s on 16 vCPUs (AMD EPYC).", "r²SCAN single point with independent-particle optics (12 atoms, 144 k-points, 72-point k-mesh for the optics, 129 bands, k·p interpolation between the k-points): 94 s on 4 vCPUs (AMD EPYC).", "r²SCAN single point with independent-particle optics (12 atoms, 144 k-points, 1 k-point for the optics, 23 empty bands): 52 s on 4 vCPUs (AMD EPYC).", "Together these used 20 vCPU-minutes."]}}